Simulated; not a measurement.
{"formula": "La4Rh2Ag5", "space_group": "P2/m", "property": "electric field gradients and quadrupole couplings", "method": {"name": "r²SCAN", "program": "dft", "known_error": "In our tests on 74 crystals, 83 quadrupole couplings of various elements lay typically 10% from the measured ones, and within 25% four times in five, though small ones can be far off."}, "notes": ["The gradients are for atoms at rest. Vzz is the tensor's principal value of largest size. A coupling is the size of eQVzz/h, for the isotope's tabulated quadrupole moment Q (Stone, IAEA, INDC(NDS)-0833, 2021). A site's number counts its element's sites in the structure's order."], "caution": "Some of these results are doubtful; see the notes after them.", "values": {"sites": {"La1": {"Vzz_1e21_V_per_m2": -4.38, "asymmetry": 0.97, "isotope": "139La", "quadrupole_coupling_size_MHz": 21.8, "highest_NQR_line_MHz": 4.19}, "La2": {"Vzz_1e21_V_per_m2": -3.37, "asymmetry": 0.93, "Vzz_axis": "along b", "isotope": "139La", "quadrupole_coupling_size_MHz": 16.8, "highest_NQR_line_MHz": 3.26}, "Rh": {"Vzz_1e21_V_per_m2": 13.2, "asymmetry": 0.57}, "Ag1": {"Vzz_1e21_V_per_m2": -12.3, "asymmetry": 0.4}, "Ag2": {"Vzz_1e21_V_per_m2": 7.66, "asymmetry": 0.88}, "Ag3": {"Vzz_1e21_V_per_m2": -12.2, "asymmetry": 0.55}}}, "structure": {"cell": {"a": 7.531, "b": 3.908, "c": 9.196, "beta": 94.53}, "sites": [["La", "2m", 0.2713, 0, 0.5665], ["La", "2m", 0.3122, 0, 0.1453], ["Rh", "2n", 0.4277, 0.5, 0.3476], ["Ag", "1b", 0, 0.5, 0], ["Ag", "2n", 0.0427, 0.5, 0.3197], ["Ag", "2n", 0.3097, 0.5, 0.8549]], "relaxed_in": "r²SCAN", "starting_structure": "a calculated one from the Alexandria database"}, "ground_state": {"method": "r²SCAN", "program": "dft", "energy_above_hull_meV_per_atom": 48, "magnetic_order": "none"}, "notes_on_the_results": {"notes": ["At Rh, Ag1, Ag2 and Ag3, a coarser mesh of k-points may change the gradient by up to a quarter, or by 0.04 × 10²¹ V/m² where it is small.", "Where the asymmetry is near 1, Vzz's sign and axis say little."]}, "run_times": {"this_property": ["r²SCAN single point with electric field gradients, 2 runs (11 atoms): 18 s (320 k-points) and 39 s (672 k-points) on 16 vCPUs (AMD EPYC)."]}}